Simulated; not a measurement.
{"formula": "K3Pa2UN6", "space_group": "C2/m", "property": "refractive index and optical absorption", "method": {"name": "r²SCAN by independent particles, moved to HSE06's gap, without excitons, local fields, phonons or spin–orbit coupling", "program": "dft", "known_error": "We have no test on magnets, and in our tests on 54 other crystals with direct gaps over 1.2 eV, it missed the refractive index measured below the gap by 3% on average."}, "notes": ["Spin–orbit coupling, which is left out, splits a partly filled f shell, and may change the gap and this spectrum markedly.", "The onsets share the error of HSE06's gap. We have no test on such magnets, and in our tests on four magnetic dioxides of actinides HSE06 missed the measured gap by 0.3 eV on average.", "The remaining notes are on the crystal's structure and ground state.", "Few compounds of Pa have been made, so a missing competing phase is likelier than usual.", "A partly filled 5f shell has several states in r²SCAN, and a calculation can end in one that is up to 0.1 eV per atom above the lowest, with another gap and another ranking of the magnetic orders. In our tests against measurement, r²SCAN bound U₂N₃ too strongly, by 0.12 to 0.15 eV per atom, though it had UN's formation energy right.", "The ground state's moments on uranium are the spins alone, without the orbital moments that spin–orbit coupling brings. The real moments on uranium, and their order, may be quite different, or they may vanish.", "r²SCAN puts the filled 5f levels of uranium too high and the empty ones too low, so the real gap may be much wider than r²SCAN's.", "With spin–orbit coupling a gap in r²SCAN is usually too narrow, so it needn't be nearer the real one than the gap without.", "r²SCAN can choose the wrong magnetic order, or give one to a crystal that really has none."], "caution": "The crystal's structure or ground state is in some doubt; see the notes after the results.", "structure": {"cell": {"a": 6.201, "b": 10.741, "c": 6.705, "beta": 107.95}, "sites": [["K", "2a", 0, 0, 0], ["K", "4g", 0, 0.335, 0], ["Pa", "4h", 0, 0.1667, 0.5], ["U", "2d", 0, 0.5, 0.5], ["N", "4i", 0.2234, 0, 0.6606], ["N", "8j", 0.2187, 0.3349, 0.6609]], "relaxed_in": "r²SCAN", "starting_structure": "a calculated one from the Alexandria database"}, "values": {"refractive_index_at_long_wavelengths": 2.28, "electronic_permittivity": 5.19, "refractive_index_at_589_nm": 2.37, "refractive_index_at_589_nm_by_polarisation": {"perpendicular to the ab plane": 2.1, "along a": 2.49, "along b": 2.49}, "birefringence_at_long_wavelengths": 0.347, "birefringence_at_589_nm": 0.394, "abbe_number": 17, "onset_of_direct_absorption_at_1_per_μm_eV": 3.04, "onset_above_band_gap_eV": 0.04, "onset_of_direct_absorption_at_10_per_μm_eV": 3.12, "direct_absorption_at_589_nm_per_μm": 0, "efficiency_of_an_ideal_solar_cell_0.5_μm_thick_by_direct_absorption_percent": 3.6}, "ground_state": {"method": "r²SCAN", "program": "dft", "energy_above_hull_meV_per_atom": 0, "magnetic_order": "antiferromagnetic", "kind_of_order_is_decided_in_this_method": false}, "notes_on_the_results": {"notes": ["Every transition is moved up by 1.77 eV, which makes the least direct gap 3.04 eV, as in HSE06. The band gap in HSE06 is 3.00 eV, and without phonons nothing is absorbed between the two.", "The transition across r²SCAN's least direct gap is forbidden or nearly so: its Kane energy 2|p|²/m is under 0.01 eV. The first transition at that point whose mean Kane energy is 1 eV or more lies 2.48 eV higher. But absorption is strong just above that gap, so the transition across the least direct gap doesn't describe the edge.", "The polarisations' onsets lie close together: their spread, from where one reaches 1 per μm to where all do, is 0.02 eV.", "Up to 10 eV, the mean ε₂, smoothed by 0.1 eV, has peaks of 0.85 at 3.2 eV and 7.7 at 5.8 eV.", "Sunlight (AM1.5G) offers 1.9 mA/cm² above the band gap of 3.00 eV, of which a film 500 nm thick on a mirror, with no reflection at its front, absorbs 1.4. With only the radiative loss of a perfect absorber with that gap, a film's efficiency would be 3.6%. That is as uncertain as the absorption near the edge.", "The shift exceeds the gap that it corrects, so the strength of the absorption near the edge is uncertain. Where that absorption is strong, the index is uncertain too, even at long wavelengths. In a magnet one shift for all transitions is crude, and those within an ion's own shell, which colour many such crystals, are missing. With Pa and uranium, spin–orbit coupling could lower the edge by anything from almost nothing to about 1.2 eV, and no value from this spectrum is corrected for that. If p, d or f levels of Pa and uranium form a band edge, spin–orbit coupling mixes them, which can brighten a weak or forbidden transition, though not one that parity forbids. r²SCAN misplaces the f levels of Pa and uranium, so the transitions from or to them are unreliable.", "The remaining notes are on the crystal's structure and ground state.", "The magnetic order is undecided, since the lowest states are too close to rank with confidence.", "The gap depends on the order: in r²SCAN and on the same k-points, another state, with a net moment of 1.0 μB per formula unit, has a gap that is 0.11 eV narrower."]}, "run_times": {"this_property": ["HSE06 single point with band energies (24 atoms, 24 k-points, bands at 5 k-points, spin-polarised): 21 min on 16 vCPUs (Intel Xeon).", "HSE06 single point with band energies (24 atoms, 24 k-points, bands at 5 k-points, spin-polarised): 3.1 min on 32 vCPUs (AMD EPYC).", "PBEsol+U single point, 2 runs (24 atoms, 9 k-points, spin-polarised): 27 to 29 s each on 4 vCPUs (Intel Xeon).", "PBEsol+U search for the lowest filling of the orbitals (24 atoms, 9 k-points, spin-polarised, light settings): 50 s on 4 vCPUs (Intel Xeon).", "r²SCAN single point with independent-particle optics, 2 runs (24 atoms, 96 k-points, spin-polarised): 35 s (1 k-point for the optics, 105 empty bands) and 38 min (157 empty bands, k·p interpolation between the k-points) on 16 vCPUs.", "Together these used 18 vCPU-hours."]}}